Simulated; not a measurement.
{"formula": "Nd2Ti2O5S2", "space_group": "I4/mmm", "property": "point defect", "of": {"defect": "Nb on Ti's site"}, "method": {"name": "DD-RSH-CAM supercell at one k-point, with the atoms held where r²SCAN left them after a search in PBEsol, and corrected for its size", "program": "VASP 6.6.1, with our DFT code for the band gap and the permittivities, and pydefect 0.10.1 for the correction", "known_error": "Seventeen donors' levels were 0.19 eV from measured ones on average, but the six deeper than 0.1 eV were 0.4 off and the worst 1.7."}, "notes": ["Charges from +1 to −1 were calculated, in a supercell of 99 atoms whose images lie 11.5 Å apart. There, at one mean-value k-point, away from Γ, VASP relaxed ten defect structures with PBEsol, and then, with r²SCAN, the best at each charge that the defect held. A relaxation stops, often at its first step in the second functional, once it is predicted to gain under 4 meV more in the first or 8 meV in the second, and that gain is counted. One that runs out of steps may have up to 50 meV left. The size correction (after Kumagai and Oba) uses a static permittivity of 24 to 117 by axis.", "Only the nearest neighbours are listed, so longer bonds may be left out.", "The remaining notes are on the crystal's structure and ground state.", "Nd is calculated as trivalent, with its 4f electrons held in the core, so their moment and levels are left out. Its PAW file is pslibrary's, regenerated with an added f projector that was set by agreement with VASP.", "The gap in r²SCAN is typically 20 to 30% too narrow, by our tests."], "caution": "Some of these results are doubtful; see the notes after them.", "values": {"host_band_gap_eV": 2.75, "stable_charges": [1, 0], "transition_levels": [{"charges": "+1/0", "above_valence_band_eV": null, "below_conduction_band_eV": null}]}, "structure": {"cell": {"a": 3.847, "c": 23.306}, "sites": [["Nd", "4e", 0, 0, 0.3349], ["Ti", "4e", 0, 0, 0.0769], ["O", "2a", 0, 0, 0], ["O", "8g", 0, 0.5, 0.0958], ["S", "4e", 0, 0, 0.2032]], "relaxed_in": "r²SCAN", "starting_structure": "a measured one from the Crystallography Open Database"}, "ground_state": {"method": "r²SCAN", "program": "our DFT code", "energy_above_hull_meV_per_atom": 0, "magnetic_order_without_4f_moments": "none"}, "notes_on_the_results": {"notes": ["VASP then ran DD-RSH-CAM on two of the defect's structures and on the perfect cell, with the atoms held. Those are the states that were stable in r²SCAN or might become so, with any other spin that lay lowest in PBEsol but that neither of the two could hold, and the hybrid hasn't tested any other charge. The valence-band top is the perfect cell's highest level, moved by r²SCAN's step from its k-point to the true top, and the gap of 2.8 eV is DD-RSH-CAM's by our DFT code. The 4f electrons of Nd are held in the core, so any band edge, level or trapping that they would bring is left out. DD-RSH-CAM's share of exact exchange falls from 100% at short range to 16% at long range, which is the inverse of the crystal's electronic permittivity, and is half way between at 0.4 Å. Where a band edge is made of d levels whose shell isn't full, DD-RSH-CAM's gap can be far too wide: by 1 to 3 eV in the monoxides from MnO to NiO (Liu et al., 2020, J. Phys.: Condens. Matter 32, 015502). In our tests it is 0.7 eV too wide in TiO₂, whose shell is empty, and in LiCoO₂, whose cobalt has no moment, it is 6.5 eV where HSE06 gives 4.2.", "A carrier that is widely spread in r²SCAN isn't shown to be localised in the hybrid. In so small a cell its exchange with itself and the size correction then make its level too deep, so that isn't settled.", "As the Fermi level rises through the gap, the defect's charge goes from +1 to 0. (+1/0) isn't settled, and came out 2.20 eV above the valence-band top and 0.55 eV below the conduction-band bottom. No negative state was found to be stable in the gap.", "Counting from the valence-band top, the study from r²SCAN's energies, in HSE06's gap of 2.0 eV, has (+1/0) shallow, under 0.01 eV from the conduction-band bottom by a hydrogen-like model.", "At a charge of +1, it has 5 O at 1.84 to 2.00 Å, where Ti had 5 O at 1.79 to 1.97 Å. At a charge of 0, with one unpaired electron, it has 5 O at 1.85 to 2.00 Å, where Ti had 5 O at 1.79 to 1.97 Å.", "Where Nb has a partly filled d or f shell, its levels are less sure, since its structures and spins come from semilocal functionals, and a hybrid too can misplace such a shell. At a charge of −1 the extra electrons spread widely from each of the search's usual starting structures that settled in PBEsol, whose conduction band lies too low. So four distorted starting structures were relaxed again at a k-point where that band lies 0.41 eV higher. None gave a settled structure with those electrons localised in the gap. A DX centre isn't ruled out."]}, "run_times": {"this_property": ["Our DFT code, r²SCAN DFPT permittivity and Born charges with their ground state (11 atoms, 128 k-points, 512-point k-mesh for the field's response in a reduced basis, 1,536-point k-mesh for the sum of the electric susceptibility): 3.6 min on 16 vCPUs (AMD EPYC).", "Our DFT code, RPA@r²SCAN dielectric matrix at one q-point with its ground state (11 atoms, 9 k-points, 719 empty bands, 150 eV screening cutoff): 14 s on 16 vCPUs (Intel Xeon).", "Our DFT code, DD-RSH-CAM single point (11 atoms, 147 k-points): 72 s on 16 vCPUs (Intel Xeon).", "Our DFT code, DD-RSH-CAM's screened stand-in single point with band energies (11 atoms, 147 k-points, bands at 2 k-points): 1.7 min on 16 vCPUs (Intel Xeon).", "Our DFT code, r²SCAN single point (11 atoms, 49 k-points): 8 s on 4 vCPUs (Intel Xeon).", "Our DFT code, HSE06 single point with band energies (11 atoms, 147 k-points, bands at 2 k-points): 2.1 min on 16 vCPUs (Intel Xeon).", "Our DFT code, r²SCAN single point with band energies (11 atoms, 144 k-points, bands at 4 k-points): 9 s on 4 vCPUs (Intel Xeon).", "Our DFT code, r²SCAN DFPT Γ-point phonons, permittivity and Born charges with their ground state (11 atoms, 128 k-points, 512-point k-mesh for the field's response in a reduced basis, 1,536-point k-mesh for the sum of the electric susceptibility): 11 min on 16 vCPUs (AMD EPYC).", "pydefect, finite-size charge corrections, 13 runs: 2 to 4 s each on 4 vCPUs, summing to 30 s.", "Its runs, timed or not, include those on the perfect crystal, and the semilocal search for the defect's structures."]}}